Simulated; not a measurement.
{"formula": "C8H17NO2", "space_group": "P2_1", "property": "effective masses", "method": {"name": "r²SCAN+rVV10 without spin–orbit coupling or phonons, as the bare bands' conductivity masses, averaged over each edge's carriers at 300 K", "program": "The DFT code and BoltzTraP2 26.3.1"}, "notes": ["A carrier's mass is the harmonic mean over directions.", "The distance to the next band is the least at one k-point, among the states within 0.1 eV of the edge.", "Values are capped at 50 mₑ. A heavier mass is only rough, and the interpolation's noise can make it far too light.", "Coordinates of k are in the reciprocal axes of the conventional cell.", "The remaining notes are on the crystal's structure and ground state.", "In a crystal of molecules, the gap in r²SCAN+rVV10 was typically 35 to 45% narrower than by G₀W₀ in our tests."], "caution": "Some of these results are doubtful; see the notes after them.", "structure": {"cell": {"a": 5.371, "b": 9.571, "c": 8.259, "beta": 101.58}, "sites": [["C", "2a", 0.0151, 0, 0.2289], ["C", "2a", 0.0671, 0.7567, 0.1342], ["C", "2a", 0.1803, 0.8703, 0.2544], ["C", "2a", 0.3403, 0.8592, 0.7287], ["C", "2a", 0.3641, 0.9072, 0.5546], ["C", "2a", 0.3584, 0.4065, 0.4674], ["C", "2a", 0.4414, 0.9716, 0.8553], ["C", "2a", 0.4753, 0.7213, 0.7792], ["H", "2a", 0.0139, 0.0415, 0.1057], ["H", "2a", 0.0183, 0.8082, 0.453], ["H", "2a", 0.0674, 0.7906, 0.0081], ["H", "2a", 0.0795, 0.0824, 0.3186], ["H", "2a", 0.1299, 0.2374, 0.8563], ["H", "2a", 0.1726, 0.6593, 0.1588], ["H", "2a", 0.1791, 0.4721, 0.764], ["H", "2a", 0.1356, 0.8477, 0.7234], ["H", "2a", 0.2792, 0.7163, 0.433], ["H", "2a", 0.2884, 0.013, 0.5363], ["H", "2a", 0.3195, 0.2355, 0.2032], ["H", "2a", 0.3742, 0.8935, 0.2403], ["H", "2a", 0.3666, 0.0744, 0.8142], ["H", "2a", 0.3516, 0.476, 0.1244], ["H", "2a", 0.39, 0.9482, 0.9738], ["H", "2a", 0.4203, 0.6395, 0.687], ["H", "2a", 0.4328, 0.6849, 0.8961], ["O", "2a", 0.2287, 0.5132, 0.4218], ["O", "2a", 0.2817, 0.296, 0.5259], ["N", "2a", 0.2048, 0.8163, 0.4278]], "relaxed_in": "r²SCAN+rVV10", "starting_structure": "a measured one from the Crystallography Open Database"}, "values": {"electron_mass_mₑ": 4.1, "electron_masses_by_direction_mₑ": {"along [10−1]": 2.3, "along b": 4.9, "at 24° from [101]": 10}, "electron_density_of_states_mass_mₑ": 5.9, "effective_density_of_conduction_states_at_300_K_per_cm3": 3.6e+20, "conduction_bottom_at": "near k = (0.21, 0, 0.28)", "distance_to_the_next_conduction_band_eV": 0.01, "hole_mass_mₑ": 12, "hole_masses_by_direction_mₑ": {"along a": 5.3, "along b": 14, "normal to the ab plane": "over 50"}, "hole_density_of_states_mass_mₑ": 15, "effective_density_of_valence_states_at_300_K_per_cm3": 1.5e+21, "valence_top_at": "near k = (0.35, 0, −0.15)", "distance_to_the_next_valence_band_eV": 0.0}, "ground_state": {"method": "r²SCAN+rVV10", "program": "dft", "energy_above_hull_meV_per_atom": 71, "magnetic_order": "none"}, "notes_on_the_results": {"notes": ["Holes, whose edge lies at a point near k = (0.35, 0, −0.15): 5.29 mₑ along a, 14.5 along b and 380 normal to the ab plane, with a harmonic mean of 11.5. Their density-of-states mass, with all bands and valleys, is 15.2 mₑ. At the edge's own wavevector, the next band lies 0.11 eV lower. Among the states within 0.1 eV of the edge, that vertical distance falls to zero.", "HSE06 puts the valence top at zone-boundary point k = (0.5, 0, 0), so the holes' masses may differ from these."], "on_the_method": {"known_error": "We have no test on crystals of molecules or on bands as narrow as its electrons' and holes', whose masses depend strongly on the functional, and whose real carriers often hop as small polarons."}}, "run_times": {"this_property": ["r²SCAN+rVV10 single point with band energies, 6 runs (56 atoms, 24 k-points): from 8 s (bands at 2 k-points) to 69 s (bands at 320 k-points) on 16 vCPUs (AMD EPYC), summing to 3.9 min.", "BoltzTraP2, band interpolation and Boltzmann transport (56 atoms, 7 bands, 431 irreducible k-points): 4 s on 4 vCPUs (Intel Xeon).", "Together these used 62 vCPU-minutes."]}}